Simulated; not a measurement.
{"material": "amorphous Ti₀.₆Hf₀.₄O₁.₄₅N₀.₃₆ on 4H-SiC", "family": "amorphous insulators on GaN and silicon carbide", "design": {"channel": "4H-SiC", "host": "Ti", "guest": "Hf", "share": 0.4, "nitrogen": 0.2}, "what": "one cell of amorphous Ti₀.₆Hf₀.₄O₁.₄₅N₀.₃₆", "formula": "Hf15Ti22N14O53", "method": "Quenched from the melt with the learned potential PET-MAD, which also gave the vibrations, and relaxed with its cell in r²SCAN (our DFT code). The gap with vibrations is from one snapshot, so its difference from the gap at rest is noisy. A gap is at Γ. It passes over one filled level for every 20 anions, and up to as many empty ones that are spread over fewer than ten atoms. The optical permittivity is from r²SCAN in VASP.", "check_against_measurements": {"summary": "Barriers for holes were compared with 18 photoemission values from three groups, mostly of simple oxides on GaN. A change of insulator within one group's values was 0.63 eV off, against 1.03 eV for predicting no change, but among the metal oxides alone it was hardly better than predicting no change. Barriers for electrons failed the same check (1.6 eV off, no better than no change), and oxynitrides, the interface's own dipole and the other properties are unchecked.", "properties": {"barrier for holes": {"bar": "missed, with an error in a change of 0.63 eV, where 0.5 was allowed and predicting no change gives 1.03", "least_change_taken_as_resolved": "0.65 eV"}}, "failed": {"barrier for electrons": "an error in a change of 1.63 eV, against a bar of 0.50 and 1.60 for predicting no change"}}, "known_limit": "Against 12 measured cases on GaN and SiC, ten of this method's conduction edges were within about 0.8 eV, as often high as low. MgO's was about 3 eV too low, and that of an oxide of Al and Ti 1.5 eV too high. So a change in the barrier for electrons between insulators was no better than predicting none.", "caveats": ["By our own rule, a cell is partly crystallised if its cations' strongest Bragg peak is over half a perfect crystal's. Glassy ones have 0.15 to 0.4 of it, and some lie between.", "The hybrid's gaps of these glasses can miss those of real films by about 2 eV either way. Silica's is 9.9 eV against a measured 8.9 (Afanas'ev and Stesmans, 2000), and MgO's barriers on GaN are 2.3 eV for holes and 0.1 for electrons, against a measured 1.2 and 2.8 (Supardan and colleagues, 2019)."], "quench_ps": 13.8, "partly_crystallised": false, "density_g_cm3": 6.281, "optical_permittivity_zz": 5.624, "gap_ev": {"r2scan": 2.735, "hse06": 3.702, "dielectric_dependent_pbe0": 3.862, "dielectric_dependent_pbe0_with_vibrations": 3.691}, "cations": {"Hf": {"anions_around": 6.4, "median_bond_angstrom": 2.128}, "Ti": {"anions_around": 5.5, "median_bond_angstrom": 1.956}}, "largest_force_left_ev_angstrom": 0.17, "structure_from_learned_potential": {"lattice_angstrom": [[10.895, 0.0, 0.0], [0.0, 10.895, 0.0], [0.0, 0.0, 10.895]], "sites_fractional": [["O", 0.7646, 0.102, 0.5467], ["O", 0.6008, 0.5748, 0.4926], ["O", 0.6598, 0.1825, 0.0289], ["O", 0.3486, 0.0403, 0.9205], ["N", 0.4293, 0.3903, 0.8647], ["O", 0.2612, 0.375, 0.579], ["Ti", 0.9275, 0.9532, 0.2146], ["Ti", 0.0233, 0.8681, 0.7914], ["Ti", 0.7522, 0.1637, 0.3802], ["O", 0.2298, 0.1876, 0.7554], ["Ti", 0.355, 0.6657, 0.1268], ["O", 0.1242, 0.1291, 0.0924], ["N", 0.3329, 0.4818, 0.1197], ["Ti", 0.2828, 0.6702, 0.3905], ["Ti", 0.063, 0.6051, 0.8546], ["O", 0.6208, 0.1973, 0.2501], ["Hf", 0.2847, 0.213, 0.5068], ["O", 0.8486, 0.5676, 0.3883], ["O", 0.783, 0.4586, 0.6319], ["O", 0.9906, 0.3212, 0.6599], ["Hf", 0.7367, 0.6231, 0.1799], ["Hf", 0.7957, 0.9523, 0.6553], ["Ti", 0.6035, 0.7373, 0.4771], ["O", 0.6376, 0.2688, 0.4676], ["N", 0.865, 0.9859, 0.0469], ["N", 0.2695, 0.2713, 0.3244], ["Ti", 0.7201, 0.3156, 0.1612], ["O", 0.356, 0.523, 0.372], ["O", 0.4354, 0.7484, 0.5155], ["N", 0.8362, 0.309, 0.3372], ["Hf", 0.5399, 0.8447, 0.2331], ["O", 0.342, 0.0506, 0.1646], ["O", 0.4954, 0.1686, 0.801], ["O", 0.5392, 0.8432, 0.8921], ["Ti", 0.4923, 0.4899, 0.7342], ["N", 0.1319, 0.7459, 0.7695], ["Hf", 0.6018, 0.1884, 0.6376], ["N", 0.5361, 0.6877, 0.1213], ["O", 0.9186, 0.5569, 0.1656], ["Hf", 0.2138, 0.9647, 0.0294], ["N", 0.9026, 0.5294, 0.8345], ["O", 0.0674, 0.441, 0.4111], ["O", 0.6203, 0.595, 0.7967], ["Ti", 0.8769, 0.3703, 0.7756], ["Ti", 0.339, 0.2153, 0.8737], ["Hf", 0.2817, 0.7405, 0.6591], ["Hf", 0.8269, 0.1467, 0.9506], ["O", 0.6572, 0.4168, 0.029], ["O", 0.7228, 0.2763, 0.8138], ["O", 0.4468, 0.2368, 0.0327], ["Ti", 0.8915, 0.7114, 0.4726], ["O", 0.5704, 0.9751, 0.1136], ["Ti", 0.4723, 0.9753, 0.805], ["Ti", 0.5069, 0.1242, 0.1385], ["N", 0.7513, 0.7744, 0.5688], ["N", 0.3728, 0.9103, 0.6918], ["O", 0.6751, 0.7381, 0.3151], ["O", 0.2709, 0.7936, 0.0493], ["O", 0.7989, 0.0213, 0.3007], ["O", 0.227, 0.8378, 0.4981], ["O", 0.8647, 0.0691, 0.7869], ["O", 0.0864, 0.8843, 0.1564], ["Ti", 0.5797, 0.3089, 0.9289], ["Hf", 0.0491, 0.14, 0.7314], ["O", 0.1364, 0.577, 0.0039], ["O", 0.9734, 0.8347, 0.392], ["O", 0.1951, 0.6214, 0.5342], ["Ti", 0.0671, 0.2759, 0.0396], ["O", 0.8712, 0.7821, 0.1672], ["Hf", 0.7125, 0.4363, 0.4554], ["Ti", 0.9576, 0.4315, 0.2912], ["O", 0.8712, 0.27, 0.0978], ["O", 0.9942, 0.7632, 0.9595], ["O", 0.1031, 0.9959, 0.8718], ["O", 0.394, 0.6269, 0.9428], ["O", 0.376, 0.7779, 0.2767], ["O", 0.115, 0.1422, 0.5536], ["Ti", 0.8409, 0.8259, 0.9904], ["O", 0.955, 0.6383, 0.6056], ["N", 0.9755, 0.256, 0.8881], ["Hf", 0.0563, 0.6967, 0.1342], ["O", 0.0827, 0.3761, 0.1812], ["Ti", 0.2483, 0.4428, 0.2653], ["O", 0.6769, 0.4635, 0.2551], ["O", 0.5437, 0.3657, 0.643], ["O", 0.7308, 0.6903, 0.9997], ["O", 0.8382, 0.8168, 0.8015], ["O", 0.1586, 0.4958, 0.779], ["Ti", 0.294, 0.4779, 0.9564], ["Hf", 0.7918, 0.628, 0.7186], ["Ti", 0.2135, 0.1227, 0.2648], ["Hf", 0.3964, 0.9424, 0.5025], ["O", 0.4469, 0.1257, 0.5539], ["Hf", 0.1136, 0.4654, 0.5942], ["O", 0.0425, 0.0599, 0.3104], ["O", 0.5541, 0.9162, 0.4074], ["N", 0.9969, 0.9498, 0.6388], ["O", 0.2163, 0.3175, 0.9644], ["O", 0.3788, 0.595, 0.6962], ["Hf", 0.0934, 0.969, 0.468], ["O", 0.6233, 0.0022, 0.7095], ["Ti", 0.5547, 0.6904, 0.9449], ["N", 0.1854, 0.6298, 0.2537], ["N", 0.2675, 0.0408, 0.4051]]}, "structure_after_r2scan": {"lattice_angstrom": [[10.526, -0.451, -0.082], [-0.451, 10.576, -0.103], [-0.082, -0.103, 11.36]], "sites_fractional": [["O", 0.8201, 0.0412, 0.5023], ["O", 0.5901, 0.5307, 0.4834], ["O", 0.6485, 0.1842, 0.0237], ["O", 0.3578, 0.0353, 0.9336], ["N", 0.4239, 0.3969, 0.8713], ["O", 0.2305, 0.3976, 0.5979], ["Ti", 0.9348, 0.9729, 0.1841], ["Ti", 0.0335, 0.864, 0.7838], ["Ti", 0.7322, 0.1055, 0.386], ["O", 0.236, 0.2142, 0.7648], ["Ti", 0.3809, 0.6856, 0.1301], ["O", 0.084, 0.1114, 0.1026], ["N", 0.3481, 0.5033, 0.1344], ["Ti", 0.2846, 0.6937, 0.3867], ["Ti", 0.0859, 0.6027, 0.8629], ["O", 0.5927, 0.1869, 0.2442], ["Hf", 0.3013, 0.2441, 0.5123], ["O", 0.8701, 0.5277, 0.4072], ["O", 0.7497, 0.4285, 0.6338], ["O", 0.9842, 0.3183, 0.6558], ["Hf", 0.7235, 0.6056, 0.1586], ["Hf", 0.793, 0.9472, 0.6549], ["Ti", 0.5946, 0.6943, 0.4724], ["O", 0.664, 0.2293, 0.4933], ["N", 0.8606, 0.9843, 0.0269], ["N", 0.2813, 0.2913, 0.3364], ["Ti", 0.7137, 0.2999, 0.1736], ["O", 0.3617, 0.5476, 0.3793], ["O", 0.4489, 0.7688, 0.5097], ["N", 0.8236, 0.2829, 0.3181], ["Hf", 0.5984, 0.8651, 0.2412], ["O", 0.3161, 0.067, 0.1581], ["O", 0.4957, 0.1781, 0.8119], ["O", 0.5683, 0.8554, 0.8728], ["Ti", 0.3563, 0.4529, 0.7173], ["N", 0.1465, 0.7416, 0.7674], ["Hf", 0.5957, 0.2381, 0.6622], ["N", 0.5644, 0.7083, 0.1164], ["O", 0.9137, 0.5482, 0.1788], ["Hf", 0.202, 0.9628, 0.0312], ["N", 0.9201, 0.5338, 0.8145], ["O", 0.0757, 0.4115, 0.4035], ["O", 0.6225, 0.5981, 0.8046], ["Ti", 0.887, 0.3636, 0.7823], ["Ti", 0.3372, 0.2137, 0.8904], ["Hf", 0.2895, 0.7475, 0.6499], ["Hf", 0.8135, 0.1452, 0.943], ["O", 0.6718, 0.4345, 0.0484], ["O", 0.7162, 0.2917, 0.8248], ["O", 0.447, 0.2599, 0.0393], ["Ti", 0.8736, 0.7, 0.4673], ["O", 0.5481, 0.9654, 0.1095], ["Ti", 0.4849, 0.9866, 0.8002], ["Ti", 0.4887, 0.1173, 0.1213], ["N", 0.7372, 0.753, 0.5733], ["N", 0.3807, 0.9255, 0.6861], ["O", 0.6927, 0.7152, 0.3315], ["O", 0.2586, 0.7927, 0.0681], ["O", 0.7746, 0.9882, 0.2633], ["O", 0.2339, 0.8507, 0.4941], ["O", 0.8596, 0.083, 0.776], ["O", 0.084, 0.8871, 0.1689], ["Ti", 0.5786, 0.3334, 0.9408], ["Hf", 0.0539, 0.1459, 0.7282], ["O", 0.1297, 0.5621, 0.0168], ["O", 0.9736, 0.8215, 0.4074], ["O", 0.1929, 0.6259, 0.5279], ["Ti", 0.0557, 0.2702, 0.0497], ["O", 0.8685, 0.7806, 0.1496], ["Hf", 0.7148, 0.4073, 0.4395], ["Ti", 0.9554, 0.4142, 0.2854], ["O", 0.87, 0.2625, 0.0908], ["O", 0.0164, 0.7646, 0.959], ["O", 0.1044, 0.0038, 0.8707], ["O", 0.3949, 0.6408, 0.9543], ["O", 0.4141, 0.7894, 0.281], ["O", 0.1309, 0.1513, 0.5608], ["Ti", 0.8522, 0.8124, 0.978], ["O", 0.9475, 0.6326, 0.5968], ["N", 0.9775, 0.2644, 0.89], ["Hf", 0.061, 0.6923, 0.1367], ["O", 0.0897, 0.3701, 0.1869], ["Ti", 0.2572, 0.4556, 0.2716], ["O", 0.6683, 0.4491, 0.2624], ["O", 0.4627, 0.3573, 0.6265], ["O", 0.7419, 0.6697, 0.9835], ["O", 0.8465, 0.8122, 0.7948], ["O", 0.2026, 0.4944, 0.813], ["Ti", 0.2967, 0.4775, 0.9759], ["Hf", 0.7774, 0.6115, 0.7106], ["Ti", 0.2087, 0.1354, 0.2756], ["Hf", 0.4125, 0.9664, 0.4962], ["O", 0.4449, 0.1386, 0.5655], ["Hf", 0.0687, 0.479, 0.5619], ["O", 0.0341, 0.0677, 0.3205], ["O", 0.577, 0.9805, 0.3945], ["N", 0.0067, 0.9524, 0.6457], ["O", 0.2184, 0.3033, 0.988], ["O", 0.4001, 0.6136, 0.6944], ["Hf", 0.0912, 0.9774, 0.4718], ["O", 0.6301, 0.0356, 0.6889], ["Ti", 0.5649, 0.696, 0.9276], ["N", 0.1771, 0.6342, 0.267], ["N", 0.2736, 0.059, 0.4035]]}, "run_times": ["r²SCAN and HSE06 on the channel's crystal in our DFT code (8 atoms): 8 s on 16 vCPUs (Intel Xeon).", "melt, quench and vibrations of the glass with PET-MAD, 6 runs (104 atoms): 2,111 to 2,262 s each on 4 vCPUs (AMD EPYC).", "r²SCAN relaxation of the glass in our DFT code, 6 runs (104 atoms): 177 to 877 s each on 16 vCPUs (AMD EPYC, Intel Xeon).", "levels of the glass in our DFT code, once with HSE06 and twice with dielectric-dependent PBE0, 6 runs (104 atoms): 385 to 1,168 s each on 16 vCPUs (AMD EPYC, Intel Xeon).", "melt and quench of the insulator on the channel with PET-MAD, 10 runs (278 atoms): 1,359 to 2,768 s each on 16 vCPUs (AMD EPYC).", "r²SCAN relaxation of the stack in our DFT code, 10 runs (374 atoms): 246 to 923 s each on 16 vCPUs (AMD EPYC, Intel Xeon)."]}